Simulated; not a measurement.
{"formula": "Ti4PdAl5", "space_group": "P4/mmm", "property": "Bader charges", "method": {"name": "r²SCAN, with Bader's analysis of the density", "program": "our DFT code", "known_error": "In our tests on over 100 crystals, our DFT code's and VASP's mean charges of an element differed by 0.01 e in the median, and by about 0.3 e at most, in perchlorates, where our DFT code's match a calculation with all the electrons."}, "notes": ["Sites are numbered by element in the order of the structure's list, and are given only where an element's atoms differ by 0.05 e or more.", "A Bader charge is not an oxidation state: in a salt it's usually smaller, and in an alloy it also counts how the atoms share the space.", "Our own script averages the atoms' charges, and gives any maximum of the density on a bond between two like atoms of a non-metal or metalloid to those atoms.", "Electrons between the atoms, as in an electride, count as an atom's unless the density has a maximum there."], "caution": "The crystal's structure or ground state is in some doubt; see the notes after the results.", "structure": {"cell": {"a": 2.847, "c": 19.417}, "sites": [["Ti", "2g", 0, 0, 0.1884], ["Ti", "2g", 0, 0, 0.3961], ["Pd", "1a", 0, 0, 0], ["Al", "1d", 0.5, 0.5, 0.5], ["Al", "2h", 0.5, 0.5, 0.0877], ["Al", "2h", 0.5, 0.5, 0.2927]], "relaxed_in": "r²SCAN", "starting_structure": "a calculated one from the Alexandria database"}, "values": {"mean_charges_e": {"Ti": 0.77, "Pd": -1.78, "Al": -0.26}, "charges_of_unlike_sites_e": {"Al1": -0.77, "Al2": 0.51, "Al3": -0.78}, "mean_basin_volumes_Å3": {"Ti": 13.0, "Pd": 21.3, "Al": 16.8}}, "ground_state": {"method": "r²SCAN", "program": "our DFT code", "energy_above_hull_meV_per_atom": 16, "magnetic_order": "antiferromagnetic", "kind_of_order_is_decided_in_this_method": false}, "notes_on_the_results": {"notes": ["The remaining notes are on the crystal's structure and ground state.", "The magnetic order is undecided, since the lowest states are too close to rank with confidence. Only some starts reach its moments, and DFT often gives such a metal moments that the real one lacks, so this one's may not be real."]}, "run_times": {"this_property": ["Our DFT code, r²SCAN single point with Bader charges (20 atoms, 288 k-points, spin-polarised): 58 s on 16 vCPUs (AMD EPYC)."]}}